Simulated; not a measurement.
{"formula": "Ba8Ag2As", "space_group": "Cm", "property": "orbital make-up of the electronic states", "method": {"name": "r²SCAN, with Löwdin's projections of the states", "program": "our DFT code", "known_error": "In our tests on 61 crystals, our DFT code and VASP agreed within 0.05 eV on a centre and 1 point on a share nine times in ten, but another choice of orbitals often changes a share by 10 to 60% of itself, and typically moves a centre by 0.1 eV, or by 0.3 for an early metal's d and 0.7 for a metal's p."}, "notes": ["Our DFT code projects the states on free atoms' orbitals, made orthogonal by Löwdin's method, and our own script averages over energy, so counts and shares are approximate.", "A shell's centre is the mean energy of the middle 80% of its filled states, over all its element's atoms, and its marks are the means around their 10% and 90% points. Its count includes its share of the bonds, so a formally empty shell has one too.", "Energies are from the Fermi level, and states are counted down to −12 eV, or −17 for Ba 5p, As 4s and As 4p. A shell may have gaps between its marks, so its centre is a mean and needn't be a level. Weight in a distant band can pull a mark far out, and the centre too.", "Densities of states are of both spins, and are converged to about 5%, except beside narrow peaks and in dips. Those at the Fermi level are averaged over about 0.1 eV, so beside a steep edge they take in its tail.", "The rest of the states lies in shells that aren't named, such as most elements' outer s, or in no orbital, as between the atoms. Most metals' empty p shells aren't projected on, so their neighbours' counts and shares take in part of that weight.", "The empty d shell of Ba is projected on for the shares, and not for the counts.", "The d shell of Ba is wide enough to take in part of the neighbours' states, so its weight at the Fermi level can be too high.", "These states are calculated without spin–orbit coupling, which would split Ba 5p.", "The remaining notes are on the crystal's structure and ground state.", "r²SCAN can give a metal moments that are too large, or that the real one lacks, and can choose the wrong order."], "caution": "The crystal's structure or ground state is in some doubt; see the notes after the results.", "structure": {"cell": {"a": 10.121, "b": 14.399, "c": 7.837, "beta": 108.15}, "sites": [["Ba", "2a", 0, 0, 0], ["Ba", "2a", 0.2888, 0, 0.604], ["Ba", "4b", 0.1386, 0.3105, 0.7856], ["Ba", "4b", 0.3425, 0.3679, 0.4233], ["Ba", "4b", 0.4323, 0.1354, 0.1966], ["Ag", "4b", 0.1425, 0.1783, 0.3179], ["As", "2a", 0.6153, 0, 0.5408]], "relaxed_in": "r²SCAN", "starting_structure": "a calculated one from the Alexandria database"}, "values": {"filled_shells": {"Ba 5p": {"electrons_per_atom": 6.0, "centre_eV": -14.68, "lower_mark_eV": -15.0, "upper_mark_eV": -14.4}, "Ag 4d": {"electrons_per_atom": 9.9, "centre_eV": -4.89, "lower_mark_eV": -5.0, "upper_mark_eV": -4.8}, "As 4s": {"electrons_per_atom": 1.9, "centre_eV": -10.09, "lower_mark_eV": -10.8, "upper_mark_eV": -9.3}, "As 4p": {"electrons_per_atom": 5.0, "centre_eV": -2.22, "lower_mark_eV": -2.6, "upper_mark_eV": -1.4}}, "states_at_the_fermi_level_per_eV_per_atom": 0.69, "mean_states_per_eV_per_atom_in_ranges_from_the_fermi_level": {"−1.5 to 0 eV": 0.66, "−0.3 to 0 eV": 0.7, "0 to 0.3 eV": 0.95, "0 to 1.5 eV": 1.39}, "shares_at_the_fermi_level_percent": {"Ba 5d": 78, "As 4p": 1, "Ag 4d": 1, "the rest": 20}, "states_at_the_fermi_level_per_eV_per_atom_of_its_element": {"Ba 5d": 0.74, "Ag 4d": 0.023, "As 4s": 0.014, "As 4p": 0.1}}, "ground_state": {"method": "r²SCAN", "program": "our DFT code", "energy_above_hull_meV_per_atom": 69, "magnetic_order": "ferromagnetic", "kind_of_order_is_decided_in_this_method": false}, "notes_on_the_results": {"notes": ["Within 1.5 eV of the Fermi level the density of states, per eV and atom and averaged over about 0.1 eV, is highest (1.75) at +0.85 eV. Within 1.5 eV of the Fermi level it is lowest (0.17) at the lower end of that range.", "The remaining notes are on the crystal's structure and ground state.", "The magnetic order is undecided, since no order with opposed spins was tried."]}, "run_times": {"this_property": ["Our DFT code, r²SCAN single point with density of states, 2 runs (11 atoms, 5×5×5 k-mesh, 9×9×9 k-mesh for the density of states, spin-polarised): 15 min each on 16 vCPUs (AMD EPYC).", "Of these, the runs added for the analysis of the shells (methods run: r²SCAN) used 4.1 vCPU-hours.", "Of these, the runs added for the analysis of the Fermi level (methods run: r²SCAN) used 4.1 vCPU-hours.", "A calculation may also rest on runs that weren't added for it."]}}